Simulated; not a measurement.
{"formula": "NiMnCr2O6", "space_group": "R3", "property": "lattice thermal conductivity", "of": {"temperature_K": 600}, "method": {"name": "the phonons' Boltzmann equation with three-phonon, four-phonon and isotope scattering but none by spins, and wave-like tunnelling between branches, on forces from r²SCAN+U", "program": "The DFT code, phono3py 4.13 and FourPhonon 1.3, with our own scripts for the force constants", "known_error": "In our test of r²SCAN near 300 K on 44 crystals that are bonded in three dimensions, it lay typically 13% above single crystals' measured values and 50% above polycrystals', and one in ten was off by a factor of 2. None of those was a metal or a magnet, or held hydrogen."}, "notes": ["The conductivity is a mean over directions, for the perfect lattice as it is at 0 K, whether or not that survives to this temperature.", "The force constants were fitted to the forces in 142 randomly displaced supercells, with Born charges found by perturbation theory with PBEsol+U, on the crystal as relaxed in that, with a U of 2.8 eV on Cr, 3.9 eV on Mn and 6.2 eV on Ni.", "The forces are those of the ferrimagnetic state that was calculated, at 0 K. Heat that the spins carry is left out, and so is their scattering of phonons. That scattering would lower the lattice's part, above all where the spins are disordered. In our test at 300 K, MnF₂, MnO and MnTe, and NiO and Fe₂O₃ with a U, came out at 0.7 to 1.4 times their measured conductivities, but Cr₂O₃ at 3.4 times.", "The strongest bonds set the cubic forces' share, which says little of a loosely held atom.", "The carriers' medians are weighted by the heat that each mode carries, and that of the free path needn't be the product of the other two. These medians follow whichever modes still carry the heat, so more scattering can raise them.", "Branches are counted from the lowest at each wavevector.", "The phonons' mesh has 1,089 wavevectors, and a listed mode's share of the heat is that of all its equivalent wavevectors together. The modes nearest Γ also stand for the longer waves that the mesh misses, so their shares, and those of the lowest frequencies, depend on the mesh.", "Tunnelling between branches is in the conductivity, and is left out of the shares of the heat and of the medians.", "The crystal is taken as perfectly ordered, and any mixing of its elements on one kind of site, as in a solid solution, would usually lower the conductivity, and greatly if their masses differ widely.", "An element's sites are numbered in the order in which the structure lists them.", "The heat capacity and the diffusivity too are the vibrations' alone.", "Wavevectors q are in the reciprocal axes of the conventional cell.", "The remaining notes are on the crystal's structure and ground state.", "In our tests on oxides, the gap in r²SCAN with a U missed measured ones by 0.5 eV on average, and was about as often too wide as too narrow.", "r²SCAN+U can choose the wrong magnetic order, or give one to a crystal that really has none."], "values": {"conductivity_W_per_m_K": 12, "conductivity_by_axis_W_per_m_K": {"a": 12, "b": 12, "c": 12}, "isotopically_pure_conductivity_W_per_m_K": 12, "conductivity_in_100_nm_grains_W_per_m_K": 7.6, "conductivity_by_axis_within_one_100_nm_grain_W_per_m_K": {"a": 7.7, "b": 7.7, "c": 7.4}, "frequency_below_which_heat_is_carried_in_100_nm_grains_cm-1": {"50%": 127, "90%": 268}, "percent_of_heat_by_the_lowest_three_branches_in_100_nm_grains": 81, "lattice_thermal_diffusivity_mm2_per_s": 3.1, "isochoric_heat_capacity_MJ_per_m3_K": 3.93, "heat_carriers": {"median_free_path_nm": 41, "median_speed_km_per_s": 4.4, "median_lifetime_ps": 8.1, "percent_of_heat_capacity_that_carries_half_the_heat": 0.65}, "frequency_below_which_heat_is_carried_cm-1": {"50%": 93, "90%": 220}, "percent_of_heat_by_frequency_cm-1": {"0 to 50": 15, "50 to 100": 36, "100 to 150": 25, "150 to 200": 13, "200 to 250": 3, "250 to 300": 4, "over 300": 4}, "percent_of_heat_by_branch": {"1": 38, "2": 21, "3": 28, "4": 2, "5": 1, "6": 2, "7 to 30": 8}, "modes_that_carry_the_most_heat": [{"branch": 3, "at": "q = (1/11, 0, 0)", "equivalent_wavevectors": 6, "frequency_cm-1": 59, "speed_km_per_s": 8.3, "lifetime_ps": 36, "percent_of_heat": 8.0}, {"branch": 1, "at": "q = (1/11, 0, 1/3)", "equivalent_wavevectors": 6, "frequency_cm-1": 47, "speed_km_per_s": 4.3, "lifetime_ps": 70, "percent_of_heat": 4.4}, {"branch": 1, "at": "q = (1/11, 0, 0)", "equivalent_wavevectors": 6, "frequency_cm-1": 32, "speed_km_per_s": 4.6, "lifetime_ps": 62, "percent_of_heat": 4.3}, {"branch": 3, "at": "q = (0, 0, 1/3)", "equivalent_wavevectors": 2, "frequency_cm-1": 64, "speed_km_per_s": 7.7, "lifetime_ps": 42, "percent_of_heat": 3.7}, {"branch": 1, "at": "q = (0, 1/11, 1/3)", "equivalent_wavevectors": 6, "frequency_cm-1": 47, "speed_km_per_s": 4.4, "lifetime_ps": 50, "percent_of_heat": 3.2}, {"branch": 3, "at": "q = (1/11, 1/11, 0)", "equivalent_wavevectors": 6, "frequency_cm-1": 101, "speed_km_per_s": 8.1, "lifetime_ps": 11, "percent_of_heat": 2.0}, {"branch": 3, "at": "q = (1/11, 0, 1/3)", "equivalent_wavevectors": 6, "frequency_cm-1": 89, "speed_km_per_s": 8.0, "lifetime_ps": 9.0, "percent_of_heat": 1.9}, {"branch": 1, "at": "q = (1/11, 1/11, 0)", "equivalent_wavevectors": 6, "frequency_cm-1": 56, "speed_km_per_s": 4.5, "lifetime_ps": 34, "percent_of_heat": 1.8}], "heat_capacity_weighted_anharmonic_linewidth_percent_of_frequency": 1.4, "cubic_forces_at_classical_thermal_displacements_percent_of_harmonic": 18, "four_phonon_percent_of_heat_carrying_phonons_scattering": 5, "tunnelling_percent_of_conductivity": 3}, "structure": {"cell": {"a": 4.967, "c": 13.511}, "sites": [["Ni", "3a", 0, 0, 0], ["Mn", "3a", 0, 0, 0.4914], ["Cr", "3a", 0, 0, 0.2943], ["Cr", "3a", 0, 0, 0.7985], ["O", "9b", 0.0098, 0.2988, 0.3969], ["O", "9b", 0.0235, 0.6753, 0.5582]], "relaxed_in": "r²SCAN+U (U = 2.4 eV on Ni, 1.7 eV on Mn and 1 eV on Cr)", "starting_structure": "a calculated one from the Alexandria database"}, "ground_state": {"method": "r²SCAN+U", "program": "dft", "energy_above_hull_meV_per_atom": 9, "magnetic_order": "ferrimagnetic"}, "notes_on_the_results": {"notes": ["The conductivity would be 5% higher without four-phonon scattering, and unchanged in the relaxation-time approximation.", "Our own correction for the longest sound waves, which phono3py's mesh samples poorly, gives 13% of the conductivity.", "The grains' walls are taken to scatter every phonon. The conductivity in grains includes 0.35 W/(m K) of tunnelling, which was calculated again with the walls' scattering added to the modes' widths. The values by axis within one grain include tunnelling.", "By the fitted force constants, the lowest optical mode at Γ is 212 cm⁻¹, moving the atoms mostly along c, with 60% of its kinetic energy on Ni, 23% on Cr (19% on Cr1) and 12% on Mn; and the lowest mode of the waves that double the cell, at q = (0, 1/2, 1), is 153 cm⁻¹, with 38% of its kinetic energy on Ni, 29% on Cr (17% on Cr2 and 12% on Cr1), 22% on O (11% on O2 and 11% on O1) and 11% on Mn. A mode can be low because its atoms are heavy, so these shares needn't show which atom is held most loosely.", "A separate calculation of its harmonic spectrum, by frozen waves, found no imaginary mode at its own wavevectors."]}, "run_times": {"this_property": ["Drawing of randomly displaced supercells: 2 s on 4 vCPUs (AMD EPYC).", "r²SCAN+U single point, 146 runs (spin-polarised): from 10 s (40 atoms, 12 k-points) to 66 s (50 atoms, 50 k-points) on 16 vCPUs, summing to 52 min.", "PBEsol+U single point, 2 runs (10 atoms, spin-polarised): 8 s (98 k-points) and 24 s (432 k-points) on 4 vCPUs (AMD EPYC).", "PBEsol+U relaxation (10 atoms, 98 k-points, spin-polarised, 6 steps): 15 s on 4 vCPUs (AMD EPYC).", "PBEsol+U single point with band energies (10 atoms, 432 k-points, bands at 115 k-points, spin-polarised): 13 s on 16 vCPUs (AMD EPYC).", "PBEsol+U single point with band energies (10 atoms, 432 k-points, bands at 37 k-points, spin-polarised): 26 s on 4 vCPUs (AMD EPYC).", "PBEsol+U DFPT permittivity and Born charges with their ground state (10 atoms, 245 k-points, further k-points of its own for the field's response, spin-polarised): 28 s on 16 vCPUs (AMD EPYC).", "phono3py and FourPhonon, phonon Boltzmann transport with three-phonon scattering and randomly sampled four-phonon processes, after a fit of force constants to given forces (10 atoms, 1,089 three-phonon q-points): 4.2 min on 16 vCPUs (AMD EPYC).", "Together these used 15 vCPU-hours."]}}